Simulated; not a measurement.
{"formula": "Ag9Zn2In", "space_group": "P4/mmm", "property": "Bader charges", "method": {"name": "r²SCAN, with Bader's analysis of the density", "program": "our DFT code", "known_error": "In our tests on over 100 crystals, our DFT code's and VASP's mean charges of an element differed by 0.01 e in the median, and by about 0.3 e at most, in perchlorates, where our DFT code's match a calculation with all the electrons."}, "notes": ["Sites are numbered by element in the order of the structure's list, and are given only where an element's atoms differ by 0.05 e or more.", "A Bader charge is not an oxidation state: in a salt it's usually smaller, and in an alloy it also counts how the atoms share the space.", "Our own script averages the atoms' charges, and gives any maximum of the density on a bond between two like atoms of a non-metal or metalloid to those atoms.", "Electrons between the atoms, as in an electride, count as an atom's unless the density has a maximum there."], "values": {"mean_charges_e": {"Ag": -0.12, "Zn": 0.32, "In": 0.44}, "charges_of_unlike_sites_e": {"Ag1": -0.16, "Ag2": -0.11, "Ag3": -0.1, "Ag4": -0.13}, "mean_basin_volumes_Å3": {"Ag": 17.7, "Zn": 13.9, "In": 18.1}}, "structure": {"cell": {"a": 4.107, "c": 12.161}, "sites": [["Ag", "1a", 0, 0, 0], ["Ag", "2e", 0, 0.5, 0.5], ["Ag", "2g", 0, 0, 0.3387], ["Ag", "4i", 0, 0.5, 0.1766], ["Zn", "2h", 0.5, 0.5, 0.3383], ["In", "1c", 0.5, 0.5, 0]], "relaxed_in": "r²SCAN", "starting_structure": "a calculated one from the Alexandria database"}, "ground_state": {"method": "r²SCAN", "program": "our DFT code", "energy_above_hull_meV_per_atom": 18, "magnetic_order": "none"}, "run_times": {"this_property": ["Our DFT code, r²SCAN single point with Bader charges (12 atoms, 432 k-points): 31 s on 4 vCPUs (AMD EPYC)."]}}